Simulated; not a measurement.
{"formula": "Ni4InSb", "space_group": "Cmcm", "property": "relaxed structure and formation energy", "method": {"name": "r²SCAN", "program": "dft", "known_error": "On alloys and other crystals with few anions or none in our tests, it missed measured formation enthalpies by 0.05 eV per atom and volumes by 1.5% on average. Its competing phases and elements may have used any of our builds. Put on one zero, their energies agreed within 0.13 meV per atom in nine of ten, but about one magnetic run in fifty ended in another state."}, "notes": ["A learned potential took the relaxation's first steps, and DFT finished it. No distortion of lower symmetry was looked for, except any that an order of spins or orbitals brings, so the crystal may be unstable against one.", "The values with spin–orbit coupling rest on a further run, with no atom moved. All the others leave it out.", "The hull is built from a list of measured and predicted phases of these elements, in the same method. Most of those were relaxed by a learned potential and then loosely by DFT, which in a few left the potential's cell as it was.", "In our tests the cohesive energies of 22 transition metals missed by 0.4 eV per atom on average, and a compound carries its elements' errors in proportion.", "The states at the Fermi level are averaged over about 0.1 eV.", "A label such as Ni1 counts that element's sites, in the structure's order.", "Our list of phases has no other structure of this formula, so none was compared."], "structure": {"cell": {"a": 3.739, "b": 17.557, "c": 5.131}, "sites": [["Ni", "4a", 0, 0, 0], ["Ni", "4c", 0, 0.4298, 0.25], ["Ni", "8f", 0, 0.1418, 0.5144], ["In", "4c", 0, 0.2706, 0.25], ["Sb", "4c", 0, 0.5806, 0.25]], "relaxed_in": "r²SCAN", "before_relaxation": {"source": "a calculated one from the Alexandria database", "space_group": "Cmcm", "cell": {"a": 3.771, "b": 17.78, "c": 5.195}, "sites": [["Ni", "4a", 0, 0, 0], ["Ni", "4c", 0, 0.4299, 0.25], ["Ni", "8f", 0, 0.1421, 0.514], ["In", "4c", 0, 0.2705, 0.25], ["Sb", "4c", 0, 0.5805, 0.25]]}}, "values": {"formation_energy_eV_per_atom": -0.14, "energy_above_hull_meV_per_atom": 27, "cohesive_energy_eV_per_atom": 4.07, "band_gap_eV": 0.0, "states_at_fermi_level_per_eV_per_atom": 0.55, "unenhanced_sommerfeld_coefficient_mJ_per_K2_per_mol_of_atoms": 1.29, "density_g_per_cm3": 9.3, "volume_Å3_per_atom": 14.03, "magnetic_order": "none", "formation_energy_with_spin_orbit_eV_per_atom": -0.139, "band_gap_with_spin_orbit_eV": 0.0, "states_at_fermi_level_with_spin_orbit_per_eV_per_atom": 0.54, "dimensions_of_bonding": 3, "is_polar": false, "nearest_neighbours_Å": {"Ni–Ni": 2.42, "Ni–Sb": 2.55, "Ni–In": 2.64}, "neighbours": {"Ni1": "8 Ni (2 at 2.49, 2 at 2.57 and 4 at 2.58 Å) and 4 Sb at 2.67 Å [cuboctahedron]", "Ni2": "8 Ni (4 at 2.56 and 4 at 2.58 Å), 3 Sb (2 at 2.57 and 1 at 2.65 Å) and 1 In at 2.80 Å [cuboctahedron]", "Ni3": "5 Ni at 2.42 to 2.71 Å, 2 Sb at 2.55 Å and 3 In (1 at 2.64 and 2 at 2.71 Å)", "In": "7 Ni (2 at 2.64, 4 at 2.71 and 1 at 2.80 Å) and 4 In at 3.26 Å", "Sb": "11 Ni at 2.55 to 2.67 Å"}, "shortest_distances_of_other_pairs_Å": {"In–Sb": 3.66, "Sb–Sb": 3.74}, "lowest_mixture_of_other_formulas": [{"formula": "Ni12In3Sb7", "space_group": "P1", "share_of_atoms": 0.458, "formation_energy_eV_per_atom": -0.235, "structure_is_from": "our own calculations"}, {"formula": "Ni", "share_of_atoms": 0.292}, {"formula": "Ni6In5Sb", "space_group": "P-6m2", "share_of_atoms": 0.25, "formation_energy_eV_per_atom": -0.24, "structure_is_from": "our own calculations"}], "energy_above_that_mixture_meV_per_atom": 27}, "notes_on_the_results": {"notes": ["The formation energy is relative to ferromagnetic fcc Ni, tetragonal In and rhombohedral Sb.", "The relaxed crystal is itself among the listed phases, one from Alexandria.", "No lower state came from starting with parallel or opposed spins."]}, "run_times": {"relaxation_and_ground_state": ["The learned potential PET-OMat, first guess at the structure, which DFT may not use (12 atoms): 10 s on 4 vCPUs (AMD EPYC).", "r²SCAN single point, 9 runs: from 19 s (12 atoms, 240 k-points, light settings) to 3.0 min (24 atoms, 120 k-points, spin-polarised, light settings) on 4 vCPUs, summing to 8.0 min.", "r²SCAN single point, 2 runs: 13 s (12 atoms, 560 k-points) and 56 s (24 atoms, 120 k-points, spin-polarised, light settings) on 16 vCPUs (AMD EPYC).", "r²SCAN relaxation (12 atoms, 240 k-points, 5 steps): 32 s on 4 vCPUs (Intel Xeon Platinum 8488C).", "r²SCAN single point with band energies (12 atoms, 288 k-points, bands at 239 k-points): 76 s on 4 vCPUs (Intel Xeon Platinum 8375C).", "r²SCAN single point with density of states (12 atoms, 120 k-points, 960-point k-mesh for the density of states): 32 s on 4 vCPUs (Intel Xeon 6975P-C).", "r²SCAN+SOC single point with density of states (12 atoms, 120 k-points, 960-point k-mesh for the density of states): 89 s on 4 vCPUs (Intel Xeon 6975P-C).", "Together these used 66 vCPU-minutes."]}}